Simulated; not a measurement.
{"formula": "Ba2PaIrO6", "space_group": "Fm-3m", "property": "spin–orbit splittings at the band edges", "method": {"name": "r²SCAN with spin–orbit coupling", "program": "dft", "known_error": "In our tests on 11 semiconductors with no atom heavier than tellurium, r²SCAN's split-off energies were typically 5% under the measured ones (in Carrier and Wei, arXiv:cond-mat/0403409), while its gaps are usually too narrow, and its spin splittings have had only one test against measurement (Sakano et al., arXiv:1205.3005)."}, "notes": ["The bands, and so the gap, were made self-consistent with spin–orbit coupling, with no atom moved.", "The crystal has an inversion, which with time reversal keeps every level twofold, so no band's spins are split.", "The remaining notes are on the crystal's structure and ground state.", "Few compounds of Pa have been made, so a missing competing phase is likelier than usual.", "Where empty 5f levels set the gap, that in r²SCAN can be far narrower than a hybrid functional's, and we haven't tested it against measurement.", "With spin–orbit coupling a gap in r²SCAN is usually too narrow, so it needn't be nearer the real one than the gap without."], "caution": "Some of these results are doubtful; see the notes after them.", "values": {"r²SCAN_gap_without_the_coupling_eV": 1.7, "r²SCAN_gap_with_the_coupling_eV": 1.43, "valence_top_at": "X", "conduction_bottom_at": "X", "valence_spin_splitting_meV": 0, "valence_spin_splitting_coefficient_α_eV_Å": 0, "conduction_spin_splitting_meV": 0, "conduction_spin_splitting_coefficient_α_eV_Å": 0}, "structure": {"cell": {"a": 8.43}, "sites": [["Ba", "8c", 0.25, 0.25, 0.25], ["Pa", "4a", 0, 0, 0], ["Ir", "4b", 0.5, 0.5, 0.5], ["O", "24e", 0.2564, 0, 0]], "relaxed_in": "r²SCAN", "starting_structure": "a calculated one from the Alexandria database"}, "ground_state": {"method": "r²SCAN", "program": "dft", "energy_above_hull_meV_per_atom": 12, "magnetic_order": "none"}, "notes_on_the_results": {"notes": ["Without the coupling, the conduction edge at X has three levels within 676 meV. With it, the second pair of levels there lies 713 meV higher than the first, and the third 908 meV higher. The closest fit to one threefold level has a split-off energy of 463 meV. That doesn't count as a value, since they may be unrelated f levels of Pa.", "Without the coupling, the valence edge isn't a threefold level that lies clear of the other bands, so it gets no split-off energy."]}, "run_times": {"this_property": ["r²SCAN+SOC single point with band energies (10 atoms, 4×4×4 k-mesh, with a search for the band edges over many further k-points): 4 s on 16 vCPUs (AMD EPYC)."]}}